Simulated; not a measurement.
{"formula": "Gd(OH)3", "space_group": "P6_3/m", "property": "lattice thermal conductivity", "of": {"temperature_K": 600}, "method": {"name": "the phonons' Boltzmann equation with three-phonon, four-phonon and isotope scattering but none by spins, and wave-like tunnelling between branches, on forces from r²SCAN", "program": "The DFT code, phono3py 4.13 and FourPhonon 1.3, with our own scripts for the force constants", "known_error": "In our tests near 300 K, some in PBEsol, crystals that were too anharmonic for this method or had imaginary modes came out at 0.3 to 4 times the measured value."}, "notes": ["Wavevectors q are in the reciprocal axes of the conventional cell.", "The remaining notes are on the crystal's structure and ground state.", "The gap in r²SCAN is typically 20 to 30% too narrow, by our tests.", "r²SCAN can choose the wrong magnetic order, or give one to a crystal that really has none."], "caution": "Some of these results are doubtful; see the notes after them.", "values": {"conductivity_W_per_m_K": null}, "structure": {"cell": {"a": 6.339, "c": 3.609}, "sites": [["Gd", "2c", "1/3", "2/3", 0.25], ["O", "6h", 0.3943, 0.311, 0.25], ["H", "6h", 0.276, 0.1399, 0.25]], "relaxed_in": "r²SCAN", "starting_structure": "a measured one from the Crystallography Open Database"}, "ground_state": {"method": "r²SCAN", "program": "dft", "energy_above_hull_meV_per_atom": 0, "magnetic_order": "antiferromagnetic"}, "notes_on_the_results": {"notes": ["The conductivity isn't settled, since at 600 K the calculated widths of its phonons are on average 97.5% of their frequencies, counting none as over 100%, and we trust this perturbation theory only up to 8%. Without four-phonon scattering, whose calculated rates are unsure once they are so high, the mean width would be 11.5%. The fitted force constants give no imaginary phonon.", "The solution itself came to 1.37 W/(m K), as a mean over directions. That and the figures below may be far off, and count as no values. In our tests, crystals that were too anharmonic mostly came out at 0.4 to 0.9 times their measured conductivities, but CuI at 4 times. The force constants were fitted to the forces in 46 randomly displaced supercells, with Born charges found by perturbation theory with PBEsol, on the crystal as relaxed in that.", "By direction, the solution came to 1.96 W/(m K) in the plane of a and b, and 0.19 along c.", "The forces are those of the antiferromagnetic state that was calculated, at 0 K. Its spins then have less symmetry than the crystal, so the fit averages the force constants over their domains, and misses the harmonic forces by 0.8%. Heat that the spins carry is left out, and so is their scattering of phonons. That scattering would lower the lattice's part, above all where the spins are disordered. In our test at 300 K, MnF₂, MnO and MnTe, and NiO and Fe₂O₃ with a U, came out at 0.7 to 1.4 times their measured conductivities, but Cr₂O₃ at 3.4 times.", "The heat capacity is 3.64 MJ/(m³ K). In displacements as large as classical thermal motion's, the cubic forces are 27% of the harmonic ones. The strongest bonds set that figure, which says little of a loosely held atom. Over all the modes, most of which carry little heat, the phonons' widths are on average 97.5% of their frequencies, and would be 11.5% without four-phonon scattering. Four-phonon collisions make 83% of the scattering of those that carry the heat.", "Half of the heat is carried by phonons below 46 cm⁻¹, and nine tenths below 175, in a spectrum that reaches 3801 and whose widest gap runs from 804 to 3784. Half is carried by free paths of over 2.3 nm, in modes that hold 0.10% of the heat capacity. Half is carried by phonons that are faster than 3.2 km/s, and half by those that live longer than 0.72 ps. These medians follow whichever modes still carry the heat, so more scattering can raise them. Those figures are of the mean over directions. In the worst one, half of the heat is carried by modes that hold 0.68% of the heat capacity, and the carriers' velocities have a median component that way of 2.4 km/s, and their lifetimes a median of 0.04 ps. In the best, those are 0.06%, 2.3 km/s and 1.0 ps.", "By frequency, in steps of 50 cm⁻¹ from zero, the shares of the heat are 52, 25, 11, 3, 1, 3 and 2%, with 4% above 350. By branch, counted from the lowest at each wavevector, the first 6 carry 2, 24, 51, 4, 6 and 2%, and the other 36 together 10%.", "These are the 8 modes with the largest shares of the heat on this mesh of 539 wavevectors, each with its number of equivalent wavevectors, its frequency, speed and lifetime, and their joint share: branch 3 at q = (1/7, 0, 0), ×6, 38 cm⁻¹, 4.2 km/s, 1.3 ps, 25.4%; branch 2 at q = (1/7, 0, 0), ×6, 21 cm⁻¹, 2.3 km/s, 3.0 ps, 17.4%; branch 3 at q = (1/7, 1/7, 0), ×6, 61 cm⁻¹, 3.2 km/s, 0.99 ps, 8.9%; branch 3 at q = (2/7, 0, 0), ×6, 71 cm⁻¹, 3.3 km/s, 0.62 ps, 5.5%; branch 3 at q = (0, 0, 1/11), ×2, 47 cm⁻¹, 5.4 km/s, 0.28 ps, 3.4%; branch 3 at q = (1/7, 0, 1/11), ×12, 56 cm⁻¹, 4.5 km/s, 0.07 ps, 2.7%; branch 4 at q = (1/7, 0, 1/11), ×12, 117 cm⁻¹, 1.6 km/s, 0.40 ps, 1.4%; branch 2 at q = (1/7, 1/7, 1/11), ×12, 44 cm⁻¹, 2.5 km/s, 0.12 ps, 1.2%. The modes nearest Γ also stand for the longer waves that the mesh misses, so their shares, and those of the lowest frequencies, depend on the mesh. The four-phonon rates are sampled at random, so the lifetime and share of a mode that is scattered mostly that way can be far off.", "It would be 92% higher without four-phonon scattering, the same with one isotope of each element, and the same by relaxation times. Tunnelling between modes gives 96% of it, or 1.3 W/(m K), which is left out of the shares of the heat above. In grains of 100 nm, whose walls scatter every phonon, it is 1.37 W/(m K), or 100% as much. That includes 1.3 W/(m K) of tunnelling, which was calculated again with the walls' scattering added to the modes' widths. Of the heat in those grains, tunnelling aside, half is carried below 50 cm⁻¹ and nine tenths below 185, and the lowest three branches carry 77%. With tunnelling, the conductivity within such a grain is 1.96 W/(m K) along a, 1.96 along b and 0.19 along c. Tunnelling isn't calculated again for the mean values without four-phonon scattering and with one isotope of each element, but is held at 1.3 W/(m K).", "By the fitted force constants, the lowest optical mode at Γ is 113 cm⁻¹, moving the atoms mostly along c, with 97% of its kinetic energy on Gd; and the lowest mode of the waves that double the cell, at M, is 48 cm⁻¹, moving the atoms mostly perpendicular to c, with 77% of its kinetic energy on Gd and 22% on O. A mode can be low because its atoms are heavy, so these shares needn't show which atom is held most loosely.", "At 600 K its phonons are strongly damped. Heat then also shifts their frequencies, which is left out, and can change the value by a third or more. The widths and the four-phonon share may be too high, and the conductivity too low, since the crystal has stiff bonds, with phonons up to 3801 cm⁻¹, and where such bonds swing, as in a molecular ion, this method can overstate four-phonon scattering. Hydrogen's zero-point motion is large, and its effect on the force constants is left out. In our test, r²SCAN gave LiH 1.5 times its measured conductivity, and NaH 3 times a pressed pellet's.", "A separate calculation of its harmonic spectrum, by frozen waves, found no imaginary mode at its own wavevectors."]}, "run_times": {"this_property": ["Drawing of randomly displaced supercells: 3 s on 4 vCPUs (AMD EPYC).", "r²SCAN single point, 50 runs (spin-polarised): from 13 s (84 atoms, 4 k-points) to 90 s (140 atoms, 2×2×2 k-mesh) on 16 vCPUs (AMD EPYC), summing to 27 min.", "PBEsol single point (28 atoms, 4×4×4 k-mesh, spin-polarised): 12 s on 4 vCPUs (AMD EPYC).", "PBEsol single point (28 atoms, 180 k-points, spin-polarised): 9 s on 16 vCPUs (AMD EPYC).", "PBEsol relaxation (28 atoms, 4×4×4 k-mesh, spin-polarised, 9 steps): 13 s on 16 vCPUs (AMD EPYC).", "PBEsol single point with band energies, 2 runs (28 atoms, 180 k-points, spin-polarised): 12 s (bands at 4 k-points) and 14 s (bands at 74 k-points) on 16 vCPUs (AMD EPYC).", "PBEsol DFPT permittivity and Born charges with their ground state (28 atoms, 4×4×4 k-mesh, spin-polarised): 97 s on 16 vCPUs (AMD EPYC).", "phono3py and FourPhonon, phonon Boltzmann transport with three-phonon scattering and randomly sampled four-phonon processes, after a fit of force constants to given forces (14 atoms, 539 three-phonon q-points): 3.2 min on 16 vCPUs (AMD EPYC).", "Together these used 8.7 vCPU-hours."]}}